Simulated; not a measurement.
{"formula": "Zn2GaV3O8", "space_group": "R-3", "property": "effective masses", "method": {"name": "r²SCAN+U without spin–orbit coupling or phonons, as the bare bands' conductivity masses, averaged over each edge's carriers at 300 K", "program": "The DFT code and BoltzTraP2 26.3.1"}, "notes": ["A carrier's mass is the harmonic mean over directions.", "The distance to the next band is the least at one k-point, among the states within 0.1 eV of the edge.", "The moments are held in their order, which a real crystal may have lost at 300 K. Another order, even of nearly the same energy, can halve or double a heavy mass.", "Values are capped at 50 mₑ. A heavier mass is only rough, and the interpolation's noise can make it far too light.", "These masses can depend strongly on the U, and with the same U two codes differed by a quarter in one of our tests. Real carriers in such a crystal may hop as small polarons, which are left out.", "The remaining notes are on the crystal's structure and ground state.", "In our tests on oxides, the gap in r²SCAN with a U missed measured ones by 0.5 eV on average, and was about as often too wide as too narrow.", "r²SCAN+U can choose the wrong magnetic order, or give one to a crystal that really has none.", "With a U, an order of the d orbitals can distort a crystal far more than it really does."], "caution": "Some of these results are doubtful; see the notes after them.", "structure": {"cell": {"a": 5.915, "c": 14.672}, "sites": [["Zn", "6c", 0, 0, 0.3744], ["Ga", "3a", 0, 0, 0], ["V", "9d", 0.5, 0, 0.5], ["O", "6c", 0, 0, 0.2387], ["O", "18f", 0.0298, 0.5068, 0.7513]], "relaxed_in": "r²SCAN+U (U = 1 eV on V)", "starting_structure": "a guess, made by putting other elements into another crystal's structure, and relaxing or resizing it with learned potentials"}, "values": {"electron_mass_mₑ": 20, "electron_masses_by_direction_mₑ": {"in the ab plane": 14, "along c": "over 50"}, "electron_density_of_states_mass_mₑ": 16, "effective_density_of_conduction_states_at_300_K_per_cm3": 1.7e+21, "distance_to_the_next_conduction_band_of_its_spin_eV": 0.02, "hole_mass_mₑ": 12, "hole_masses_by_direction_mₑ": {"in the ab plane": 11, "along c": 13}, "hole_density_of_states_mass_mₑ": 20, "effective_density_of_valence_states_at_300_K_per_cm3": 2.3e+21, "distance_to_the_next_valence_band_of_its_spin_eV": 0.0}, "ground_state": {"method": "r²SCAN+U", "program": "dft", "energy_above_hull_meV_per_atom": 8, "magnetic_order": "antiferromagnetic"}, "notes_on_the_results": {"notes": ["Electrons: 13.5 mₑ in the ab plane and 460 along c, with a harmonic mean of 20.0. Their density-of-states mass, with all bands and valleys, is 16.4 mₑ. At the edge's own wavevector, the next band of its spin lies 0.25 eV higher. Among the states within 0.1 eV of the edge, that vertical distance falls to about 0.02 eV.", "The gap of these bands, 1.51 eV, is well under HSE06's, 3.09, but HSE06 can overstate the gaps of such compounds, so either may be the nearer.", "The magnetic cell is twice as large as the crystal's primitive cell. That folds the bands, so the next band can be the same one, brought from another wavevector.", "The remaining notes are on the crystal's structure and ground state.", "The crystal's structure is within 0.1 Å of space group R-3m.", "The crystal's relaxation began in space group R-3m with 14 atoms in the primitive cell, and didn't keep that symmetry."], "on_the_method": {"known_error": "We have no test on magnets or on bands as narrow as its electrons' and holes', whose masses depend strongly on the functional and the U, and whose real carriers often hop as small polarons."}}, "run_times": {"this_property": ["r²SCAN+U single point with band energies, 6 runs (28 atoms, 196 k-points, spin-polarised): from 17 s (bands at 2 k-points) to 95 s (bands at 320 k-points) on 16 vCPUs (AMD EPYC), summing to 6.1 min.", "BoltzTraP2, band interpolation and Boltzmann transport (28 atoms, 18 bands, 521 irreducible k-points): 9 s on 4 vCPUs (AMD EPYC).", "Together these used 98 vCPU-minutes."]}}